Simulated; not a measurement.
{"property": "adsorption energy", "adsorbate": "AlMeCl2", "adsorbate_name": "dichloro(methyl)aluminium", "adsorbate_formula": "CH3AlCl2", "surface": "bare monoclinic ZrO₂(-111)", "series": ["Adsorption of the methylaluminium chlorides on bare monoclinic ZrO₂(-111), changing the number of Cl", "Adsorption of compounds of Al on bare monoclinic ZrO₂(-111), changing the ligands", "Adsorption of AlMeCl2 on bare oxides, changing the oxide"], "definition": "The energy of the slab with one adsorbate, less those of the relaxed clean slab and the free adsorbate, so that a negative one means binding. It has no zero-point, thermal or spin–orbit term.", "method": "Plane-wave PAW DFT, with a dipole correction and Gaussian smearing of 0.01 eV, extrapolated to none. r²SCAN+rVV10 relaxed the slabs at a cutoff of 570 eV with the Γ point. rev-vdW-DF2, RPBE-D3, HSE06-D3 and ωB97M-V are self-consistent single points on those structures, at 510 eV (570 for ωB97M-V). D3 is the dftd3 library's, with zero damping for RPBE and Becke–Johnson damping for HSE06. The free adsorbate is in a box, at Γ. The DFT code's cutoffs are the middle of a smooth edge, and its single points have its search for lower electronic states. The slab's runs have no spin, and that with the adsorbate was tested for a magnetic state.", "slab": "The slab was cut from the bulk crystal, with 3 trilayers, of which the lowest is held. Its back is bare and relaxed. Its cell has 72 O and 36 Zr, and one adsorbate on one side, which is 0.75 per nm².", "search": "The learned potential PET-MAD with D3 and another learned potential proposed poses from 240 starts and 48 further moves. DFT took a few steps in 10 trials, and went on to relax 3. The search was for the whole molecule, and didn't look for its reactions, whose products may lie much lower. Starts were put in contact, so a barrier may lie between the gas and a structure here.", "known_errors": "Against 25 measured energies of small molecules on bare MgO, TiO₂ and ZnO, r²SCAN+rVV10 passed our check. It missed them by 0.12 eV on average (20% of their mean), always binding too strongly, and changes between like cases by 0.08 eV (23%). The other methods' errors in the energies were 9% in rev-vdW-DF2, 17% in RPBE-D3, 24% in HSE06-D3 and 19% in ωB97M-V. None of those adsorbates had Al or Cl, so this case counts as unchecked. In 76 adsorptions of molecules on silicon and, less often, its oxide and nitride, mostly weak ones, the mean differences from our values corrected to CCSD(T) were 8% (0.05 eV) for r²SCAN+rVV10, 10% for rev-vdW-DF2, 12% for ωB97M-V, 15% for RPBE-D3 and 17% for HSE06-D3. In 70 random cases, two searches that were at least as thorough as this one differed by over 0.05 eV in five (by up to 1.2 eV, or about 50%), and in a sixth only one of them found a minimum with the molecule whole. So a lower structure is missed in a few per cent or more. In 25 cases, 1.3 to 2 times the area moved the energy by 0.02 eV on average (1%), and 0.19 at most. In 27 cases on nine crystalline faces, a slab half as thick again moved it by 0.01 eV on average (1%) and 0.08 at most, but on rutile TiO₂(110) the thickness moved it by up to 0.3 eV (12%).", "notes": ["The energies count from a single molecule, but its vapour can be largely dimers or larger clusters, from which it would bind less strongly."], "adsorption_energy_eV": {"r²SCAN+rVV10": -3.33, "rev-vdW-DF2": -2.94, "RPBE-D3": -2.7, "HSE06-D3": -3.53, "ωB97M-V": -3.43}, "agreement": "The 5 functionals agree on the sign. They span 0.83 eV, or 25% of r²SCAN+rVV10's value.", "log10_of_the_desorption_rate_per_s": {"about": "Only an estimate, which takes the binding energy for the barrier. Its prefactor of 1e16 per second is assumed, and could be off by two or three powers of ten. Each 0.1 eV of error in the energy is about another, and r²SCAN+rVV10 mostly binds too strongly, so the true rate is probably higher, and may lie outside the range. A reaction may come first.", "150 °C": {"r²SCAN+rVV10": -24, "range_over_the_functionals": [-26, -16]}, "300 °C": {"r²SCAN+rVV10": -13, "range_over_the_functionals": [-15, -8]}}, "in_r²SCAN+rVV10": {"geometry": {"about": "A bond here is a distance within 0.4 Å of the sum of two covalent radii, or 0.3 Å with H.", "binding": "Its Al is bonded to 1 O of the surface; 2 of its Cl are each bonded to 1 Zr of the surface.", "bonds_to_the_surface": {"adsorbate Al (which had bonds to 1 C and 2 Cl) to surface O (which had bonds to 2 Zr)": {"ang": [1.75], "bond_index_ICOBI": [0.62]}, "adsorbate Cl (which had bonds to 1 Al) to surface Zr (which had bonds to 6 O)": {"ang": [2.76, 2.78], "bond_index_ICOBI": [0.33, 0.31]}}, "height_of_its_lowest_Cl_over_the_outermost_O_ang": 1.55, "its_most_changed_bonds_free_and_adsorbed_ang": {"Al–Cl": [[2.087, 2.24], [2.087, 2.232]], "Al–C": [[1.923, 1.932]], "C–H": [[1.09, 1.094], [1.093, 1.092], [1.092, 1.093]]}, "angles_free_and_adsorbed_deg": {"at its bonded Al": [[116.7, 121.2, 122.1], [107.9, 109.5, 115.4]]}, "largest_move_in_the_slab_but_for_H_ang": {"O": 0.18}, "shortest_distance_to_its_periodic_images_ang": 8.52}, "parts_of_the_energy_eV": {"straining_the_slab": 0.79, "straining_the_adsorbate": 0.9, "joining_the_two_in_those_shapes": -5.02}, "rVV10's_term_within_the_whole_eV": -0.4, "bader_charges_e": {"net_on_the_adsorbate's_atoms": 0.09, "at_its_closest_bonds_before_and_after": {"adsorbate Al (which had bonds to 1 C and 2 Cl)": [2.39, 2.46], "surface O (which had bonds to 2 Zr)": [-1.21, -1.49], "adsorbate Cl (which had bonds to 1 Al)": [-0.83, -0.8], "surface Zr (which had bonds to 6 O)": [2.65, 2.68]}}, "dipole_of_the_free_adsorbate_debye": 2.0, "shift_of_the_vacuum_level_on_adsorption_eV": 0.4, "structure": {"about": "In Å, from the slab's nearest atom, with z along the outward normal.", "cell_ang": [[11.97, 0.0, 0.0], [-4.981, 11.115, 0.0], [0.0, 0.0, 30.0]], "adsorbate": ["Al -0.46 -0.51 1.61", "C 0.84 -0.46 3.03", "H 0.42 -0.73 4.00", "H 1.28 0.54 3.13", "H 1.67 -1.15 2.84", "Cl -2.12 0.97 1.78", "Cl -1.38 -2.55 1.51"], "nearest_atoms_of_the_slab": ["O 0.00 0.00 0.00", "Zr -1.64 1.09 -0.93", "Zr -2.18 -2.91 -1.13", "O -2.76 -0.84 -0.70", "O -2.71 2.98 -0.56", "O -0.14 -2.35 -1.37", "O -0.91 -4.70 -0.99", "O -3.38 -4.50 -0.50", "Zr 1.12 -0.73 -1.60", "O 2.93 -0.78 -0.51", "O -0.25 2.68 -0.93"]}}, "orbital_levels_from_the_vacuum_eV": {"about": "A thin slab's edges differ from a thick crystal's, and may be those of either face. An empty level within 1.2 eV of the vacuum is left out.", "r²SCAN+rVV10": {"clean_slab_over_the_whole_zone": {"highest_filled": -6.85, "lowest_empty": -2.74}, "free_adsorbate": {"highest_filled": -7.84, "lowest_empty": -1.33}, "with_the_adsorbate_on_the_mesh": {"highest_filled": -7.27, "lowest_empty": -3.11, "shares_of_those_on_the_adsorbate": [0.72, 0.0]}}, "HSE06": {"clean_slab_over_the_whole_zone": {"highest_filled": -7.54, "lowest_empty": -2.34}, "free_adsorbate": {"highest_filled": -8.48, "lowest_empty": -1.29}, "with_the_adsorbate_on_the_mesh": {"highest_filled": -7.91, "lowest_empty": -2.72, "shares_of_those_on_the_adsorbate": [0.81, 0.0]}}}, "runs_below": "They are those on the slab with its adsorbate, and any that ran out of memory. The references' had like inputs, and are left out with their warnings. The first steps were stopped after six on purpose, which the DFT code can call a failure.", "run_times": ["relaxations with a learned potential, and not DFT (115 atoms): 31 s on one shared H100.", "search for poses with the learned potential PET-MAD-S 1.6.0 and D3 (115 atoms): 1,382 s on 16 vCPUs (AMD EPYC).", "r²SCAN+rVV10 first steps from several poses in the DFT code, 3 runs (115 atoms): 446 to 1,142 s each on 8 vCPUs (AMD EPYC, Intel Xeon).", "r²SCAN+rVV10 relaxation, 2 runs (115 atoms): 82 to 333 s each on 8 vCPUs (Intel Xeon).", "r²SCAN+rVV10 single point, 2 runs (115 atoms): 212 to 364 s each on 8 vCPUs (AMD EPYC).", "rev-vdW-DF2 and RPBE single points (115 atoms): 94 s on 8 vCPUs (Intel Xeon).", "HSE06 single point (115 atoms): 639 s on 8 vCPUs (AMD EPYC).", "run in the DFT code that needed more memory: 782 s on 8 vCPUs (AMD EPYC).", "ωB97M-V single point (115 atoms): 1,631 s on 16 vCPUs (AMD EPYC)."]}